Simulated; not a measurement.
{"formula": "ZnO", "space_group": "Pbca", "property": "band gap", "method": {"name": "HSE06, without phonons or spin–orbit coupling, but for the values that name the coupling", "program": "dft", "known_error": "In our tests on 31 oxides and halides of Zn, Cd, Ga, In, Ge, Sn or Sb, HSE06's gap was nearly always narrower than the measured one, by 0.55 eV on average."}, "caution": "The crystal's structure or ground state is in some doubt; see the notes after the results.", "values": {"band_gap_eV": 2.56, "gap_type": "direct", "valence_top_at": "Γ", "conduction_bottom_at": "Γ", "least_direct_gap_eV": 2.56, "band_gap_with_spin_orbit_eV": 2.55}, "measured": ["Measured on ZnO (hexagonal): band gap 3.2 eV (300 K, direct).", "Measured on ZnO (P63mc): band gap 3.2 eV (bulk).", "Measured on ZnO (phase not stated): band gap 3.4 eV (Zn-excess phosphor).", "Measured on ZnO (wurtzite, P63mc): band gap 3.2 eV.", "Measured on ZnO (P63mc): band gap 3.2 eV (300 K)."], "structure": {"cell": {"a": 5.454, "b": 6.428, "c": 5.64}, "sites": [["Zn", "8c", 0.1834, 0.1341, 0.0898], ["O", "8c", 0.1868, 0.6322, 0.4096]], "relaxed_in": "r²SCAN", "starting_structure": "a calculated one from the Alexandria database"}, "ground_state": {"method": "r²SCAN", "program": "dft", "energy_above_hull_meV_per_atom": 37, "band_gap_eV": 1.24, "magnetic_order": "none"}, "notes_on_the_results": {"notes": ["The gap with spin–orbit coupling is HSE06's, less the 0.01 eV that the coupling takes from the gap in r²SCAN on this structure.", "The remaining notes are on the crystal's structure and ground state.", "The crystal lies 37 meV per atom above another structure of this formula, a measured one (COD 2300450) in space group P6_3mc."]}, "run_times": {"this_property": ["HSE06 single point with band energies (16 atoms, 5×5×5 k-mesh, bands at 2 k-points): 31 s on 16 vCPUs (AMD EPYC).", "r²SCAN+SOC single point with band energies (16 atoms, 48 k-points, with a search for the band edges over many further k-points): 8 s on 16 vCPUs (AMD EPYC).", "Together these used 10 vCPU-minutes.", "Of these, the runs added for a study of the band edges with spin–orbit coupling (methods run: r²SCAN+SOC) used 2.1 vCPU-minutes.", "A calculation may also rest on runs that weren't added for it."]}}